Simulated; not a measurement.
{"formula": "NiCr3P6Te2O24", "space_group": "P1", "property": "electric field gradients and quadrupole couplings", "method": {"name": "r²SCAN+U (U = 2.4 eV on Ni and 1 eV on Cr)", "program": "our DFT code", "known_error": "In our tests on 74 crystals, none a known magnet or with a U, 83 quadrupole couplings lay typically 10% from the measured ones, but small ones can be far off, and in four salts with nearly degenerate d orbitals Fe's Mössbauer splittings were mostly 1.6 to 3 times too large."}, "notes": ["The gradients are for atoms at rest. Vzz is the tensor's principal value of largest size. A coupling is the size of eQVzz/h, for the isotope's tabulated quadrupole moment Q (Stone, IAEA, INDC(NDS)-0833, 2021). A site's number counts its element's sites in the structure's order.", "Spin–orbit coupling is left out, which can move the gradients at and beside Te. In our tests it moved some heavy elements' by next to nothing, and Bi's in Bi₂Se₃ by over half.", "The gradient at Ni is less sure than the known error says. In our repeats of gradients over 0.3 × 10²¹ V/m² that passed our other checks, our DFT code's and VASP's sizes differed by over a quarter at 17 of 48 sites of Ni and 12 of 44 of Ir, against 4% of all others.", "The gradients are those of the magnetic state, whose order, uneven filling of the orbitals or slight distortion can give a site a gradient or an asymmetry that the structure's symmetry forbids. Where it makes a site's atoms differ, the largest is given. An NQR line leaves out the hyperfine field of that order, which would split it.", "The remaining notes are on the crystal's structure and ground state.", "In our tests on oxides, the gap in r²SCAN with a U missed measured ones by 0.5 eV on average, and was about as often too wide as too narrow.", "With spin–orbit coupling a gap in r²SCAN+U is usually too narrow, so it needn't be nearer the real one than the gap without.", "r²SCAN+U can choose the wrong magnetic order, or give one to a crystal that really has none."], "caution": "Some of these results are doubtful; see the notes after them.", "values": {"sites": {"Ni": {"Vzz_1e21_V_per_m2": -2.12, "asymmetry": 0.52, "isotope": "61Ni", "quadrupole_coupling_size_MHz": 8.32, "highest_NQR_line_MHz": 4.34}, "Cr1": {"Vzz_1e21_V_per_m2": 2.24, "asymmetry": 0.11, "isotope": "53Cr", "quadrupole_coupling_size_MHz": 8.13, "highest_NQR_line_MHz": 4.07}, "Cr2": {"Vzz_1e21_V_per_m2": -3.23, "asymmetry": 0.43, "isotope": "53Cr", "quadrupole_coupling_size_MHz": 11.7, "highest_NQR_line_MHz": 6.04}, "Cr3": {"Vzz_1e21_V_per_m2": 1.54, "asymmetry": 0.97, "isotope": "53Cr", "quadrupole_coupling_size_MHz": 5.6, "highest_NQR_line_MHz": 3.21}, "P1": {"Vzz_1e21_V_per_m2": 5.83, "asymmetry": 0.1}, "P2": {"Vzz_1e21_V_per_m2": -2.18, "asymmetry": 0.71}, "P3": {"Vzz_1e21_V_per_m2": 5.61, "asymmetry": 0.15}, "P4": {"Vzz_1e21_V_per_m2": 5.65, "asymmetry": 0.37}, "P5": {"Vzz_1e21_V_per_m2": 5.86, "asymmetry": 0.12}, "P6": {"Vzz_1e21_V_per_m2": 5.9, "asymmetry": 0.33}, "Te1": {"Vzz_1e21_V_per_m2": -25.3, "asymmetry": 0.07}, "Te2": {"Vzz_1e21_V_per_m2": -95.9, "asymmetry": 0.22}, "O1": {"Vzz_1e21_V_per_m2": 9.1, "asymmetry": 0.67, "Vzz_axis": "towards a neighbouring P", "isotope": "17O", "quadrupole_coupling_size_MHz": 5.63, "highest_NQR_line_MHz": 1.57}, "O2": {"Vzz_1e21_V_per_m2": 12.6, "asymmetry": 0.71, "Vzz_axis": "at 33° to its shortest bond (to P)", "isotope": "17O", "quadrupole_coupling_size_MHz": 7.8, "highest_NQR_line_MHz": 2.16}, "O3": {"Vzz_1e21_V_per_m2": 10.5, "asymmetry": 0.31, "Vzz_axis": "at 13° to its shortest bond (to P)", "isotope": "17O", "quadrupole_coupling_size_MHz": 6.5, "highest_NQR_line_MHz": 1.92}, "O4": {"Vzz_1e21_V_per_m2": 9.57, "asymmetry": 0.41, "Vzz_axis": "towards a neighbouring P", "isotope": "17O", "quadrupole_coupling_size_MHz": 5.92, "highest_NQR_line_MHz": 1.72}, "O5": {"Vzz_1e21_V_per_m2": 13.1, "asymmetry": 0.58, "Vzz_axis": "at 29° to its shortest bond (to P)", "isotope": "17O", "quadrupole_coupling_size_MHz": 8.1, "highest_NQR_line_MHz": 2.3}, "O6": {"Vzz_1e21_V_per_m2": 8.73, "asymmetry": 0.81, "Vzz_axis": "towards a neighbouring P", "isotope": "17O", "quadrupole_coupling_size_MHz": 5.41, "highest_NQR_line_MHz": 1.48}, "O7": {"Vzz_1e21_V_per_m2": 9.44, "asymmetry": 0.45, "Vzz_axis": "towards a neighbouring P", "isotope": "17O", "quadrupole_coupling_size_MHz": 5.84, "highest_NQR_line_MHz": 1.69}, "O8": {"Vzz_1e21_V_per_m2": 10.5, "asymmetry": 0.22, "Vzz_axis": "towards a neighbouring P", "isotope": "17O", "quadrupole_coupling_size_MHz": 6.49, "highest_NQR_line_MHz": 1.93}, "O9": {"Vzz_1e21_V_per_m2": 9.23, "asymmetry": 0.71, "Vzz_axis": "towards a neighbouring P", "isotope": "17O", "quadrupole_coupling_size_MHz": 5.72, "highest_NQR_line_MHz": 1.59}, "O10": {"Vzz_1e21_V_per_m2": 8.91, "asymmetry": 0.76, "Vzz_axis": "towards a neighbouring P", "isotope": "17O", "quadrupole_coupling_size_MHz": 5.52, "highest_NQR_line_MHz": 1.52}, "O11": {"Vzz_1e21_V_per_m2": 10.1, "asymmetry": 0.18, "Vzz_axis": "towards a neighbouring P", "isotope": "17O", "quadrupole_coupling_size_MHz": 6.25, "highest_NQR_line_MHz": 1.86}, "O12": {"Vzz_1e21_V_per_m2": 11.1, "asymmetry": 0.21, "Vzz_axis": "towards a neighbouring P", "isotope": "17O", "quadrupole_coupling_size_MHz": 6.87, "highest_NQR_line_MHz": 2.04}, "O13": {"Vzz_1e21_V_per_m2": 9.1, "asymmetry": 0.72, "Vzz_axis": "towards a neighbouring P", "isotope": "17O", "quadrupole_coupling_size_MHz": 5.63, "highest_NQR_line_MHz": 1.56}, "O14": {"Vzz_1e21_V_per_m2": -12.0, "asymmetry": 0.91, "Vzz_axis": "at 88° to its shortest bond (to P)", "isotope": "17O", "quadrupole_coupling_size_MHz": 7.43, "highest_NQR_line_MHz": 1.99}, "O15": {"Vzz_1e21_V_per_m2": 10.1, "asymmetry": 0.12, "Vzz_axis": "towards a neighbouring P", "isotope": "17O", "quadrupole_coupling_size_MHz": 6.27, "highest_NQR_line_MHz": 1.87}, "O16": {"Vzz_1e21_V_per_m2": 9.69, "asymmetry": 0.25, "Vzz_axis": "towards a neighbouring P", "isotope": "17O", "quadrupole_coupling_size_MHz": 6.0, "highest_NQR_line_MHz": 1.78}, "O17": {"Vzz_1e21_V_per_m2": -11.4, "asymmetry": 0.93, "Vzz_axis": "at 86° to its shortest bond (to P)", "isotope": "17O", "quadrupole_coupling_size_MHz": 7.08, "highest_NQR_line_MHz": 1.89}, "O18": {"Vzz_1e21_V_per_m2": 9.21, "asymmetry": 0.86, "Vzz_axis": "towards a neighbouring P", "isotope": "17O", "quadrupole_coupling_size_MHz": 5.7, "highest_NQR_line_MHz": 1.54}, "O19": {"Vzz_1e21_V_per_m2": 9.65, "asymmetry": 0.33, "Vzz_axis": "towards a neighbouring P", "isotope": "17O", "quadrupole_coupling_size_MHz": 5.98, "highest_NQR_line_MHz": 1.76}, "O20": {"Vzz_1e21_V_per_m2": 10.6, "asymmetry": 0.11, "Vzz_axis": "towards a neighbouring P", "isotope": "17O", "quadrupole_coupling_size_MHz": 6.56, "highest_NQR_line_MHz": 1.96}, "O21": {"Vzz_1e21_V_per_m2": 12.8, "asymmetry": 0.71, "Vzz_axis": "at 32° to its shortest bond (to P)", "isotope": "17O", "quadrupole_coupling_size_MHz": 7.95, "highest_NQR_line_MHz": 2.21}, "O22": {"Vzz_1e21_V_per_m2": 8.75, "asymmetry": 0.57, "Vzz_axis": "towards a neighbouring P", "isotope": "17O", "quadrupole_coupling_size_MHz": 5.42, "highest_NQR_line_MHz": 1.54}, "O23": {"Vzz_1e21_V_per_m2": 10.1, "asymmetry": 0.17, "Vzz_axis": "towards a neighbouring P", "isotope": "17O", "quadrupole_coupling_size_MHz": 6.24, "highest_NQR_line_MHz": 1.86}, "O24": {"Vzz_1e21_V_per_m2": 10.0, "asymmetry": 0.32, "Vzz_axis": "towards a neighbouring P", "isotope": "17O", "quadrupole_coupling_size_MHz": 6.21, "highest_NQR_line_MHz": 1.83}}}, "structure": {"cell": {"a": 8.428, "b": 8.441, "c": 8.728, "alpha": 61.32, "beta": 62.02, "gamma": 60.13}, "sites": [["Ni", "1a", 0, 0, 0], ["Cr", "1a", 0.2911, 0.3028, 0.1046], ["Cr", "1a", 0.5023, 0.5091, 0.4824], ["Cr", "1a", 0.7999, 0.7982, 0.5891], ["P", "1a", 0.1299, 0.691, 0.7733], ["P", "1a", 0.1868, 0.6121, 0.2889], ["P", "1a", 0.4138, 0.1146, 0.7849], ["P", "1a", 0.6027, 0.9144, 0.2845], ["P", "1a", 0.6921, 0.4092, 0.7754], ["P", "1a", 0.9037, 0.2018, 0.2738], ["Te", "1a", 0.1337, 0.1391, 0.5922], ["Te", "1a", 0.6603, 0.6415, 0.0678], ["O", "1a", 0.0444, 0.258, 0.2851], ["O", "1a", 0.0632, 0.9091, 0.7724], ["O", "1a", 0.1394, 0.5521, 0.9618], ["O", "1a", 0.1765, 0.7639, 0.1061], ["O", "1a", 0.258, 0.0631, 0.7721], ["O", "1a", 0.2586, 0.4065, 0.2815], ["O", "1a", 0.3222, 0.6723, 0.6264], ["O", "1a", 0.3362, 0.1469, 0.965], ["O", "1a", 0.341, 0.6211, 0.3321], ["O", "1a", 0.3995, 0.0584, 0.283], ["O", "1a", 0.4299, 0.2873, 0.6161], ["O", "1a", 0.5441, 0.3397, 0.9438], ["O", "1a", 0.5971, 0.9344, 0.7808], ["O", "1a", 0.6056, 0.7201, 0.283], ["O", "1a", 0.6182, 0.8718, 0.467], ["O", "1a", 0.6919, 0.4278, 0.5944], ["O", "1a", 0.7008, 0.3879, 0.2828], ["O", "1a", 0.7012, 0.5834, 0.7813], ["O", "1a", 0.7579, 0.9614, 0.1134], ["O", "1a", 0.8644, 0.0345, 0.4407], ["O", "1a", 0.9064, 0.2465, 0.7782], ["O", "1a", 0.9513, 0.1934, 0.0896], ["O", "1a", 0.9728, 0.694, 0.7327], ["O", "1a", 0.9979, 0.6327, 0.4451]], "relaxed_in": "r²SCAN+U (U = 2.4 eV on Ni and 1 eV on Cr)", "starting_structure": "a calculated one from the Alexandria database"}, "ground_state": {"method": "r²SCAN+U", "program": "our DFT code", "energy_above_hull_meV_per_atom": 92, "magnetic_order": "ferrimagnetic", "kind_of_order_is_decided_in_this_method": false}, "notes_on_the_results": {"notes": ["By Löwdin's projections, O2's p orbital along the axis of Vzz holds 1.47 electrons, and the two across it 1.79 each on average; O21's p orbital along the axis of Vzz holds 1.46 electrons, and the two across it 1.79 each on average; O5's p orbital along the axis of Vzz holds 1.46 electrons, and the two across it 1.80 each on average. These counts move charge from anions to cations, so they compare only between sites with like neighbours, and to about 0.03 electron. In our tests such counts followed large changes of a gradient, but not always those of about 10%.", "Where the asymmetry is near 1, Vzz's sign and axis say little.", "The remaining notes are on the crystal's structure and ground state.", "The crystal's relaxation moved far from the starting structure.", "The crystal's relaxation began in space group R3 with 36 atoms in the primitive cell, and didn't keep that symmetry.", "The magnetic order is undecided, since the lowest states are too close to rank with confidence.", "The ground state's band edges weren't searched for again with spin–orbit coupling, so its gap with that may be too wide."]}, "run_times": {"this_property": ["Our DFT code, r²SCAN+U single point with electric field gradients (36 atoms, 108 k-points, spin-polarised): 4.1 min on 16 vCPUs (AMD EPYC).", "Our DFT code, r²SCAN+U single point (36 atoms, 108 k-points, spin-polarised): 4.6 min on 16 vCPUs (AMD EPYC).", "Together these used 2.3 vCPU-hours."]}}